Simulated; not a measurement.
{"property": "binding energies and charge levels of a defect pair", "host": "bulk 2H-WSe₂", "formula": "WSe2", "space_group": "P6_3/mmc", "defect": "Cl on a site of Se next to a vacancy of Se", "symbol": "Cl_Se–v_Se", "method": "The defects' values and the gaps are calculated by DFT, and not measured. The main ones are the hybrid HSE06's, with r²SCAN's beside them where those were obtained. The program is the DFT code, a plane-wave PAW code, at 420 eV, with one mean-value k-point in each supercell. In every functional the cell is held at the measured lattice, and the host's sites and the distances between them are r²SCAN's. At each charge r²SCAN relaxed many starts in the small cell (sites, bonds made or broken, spins and random moves), and the best of those in the main cell. HSE06 then relaxed the best few at the charges that might be stable, with further starts where a carrier might settle on one atom. Charged cells have Kumagai and Oba's correction (Phys. Rev. B 89, 195205), by our own code, with the static permittivity. Band edges are the perfect crystal's in the same functional, a hybrid's from a coarse mesh plus r²SCAN's change to a fine one, and they aren't shifted to the measured gap. As a check of the size, r²SCAN's lowest structures were relaxed again in the large cell. There is no spin–orbit coupling, dispersion term or vibrational energy. Each run's spin is collinear and fixed. Open shells with no net spin were tried only on dangling bonds in a covalent crystal, or where some moments had turned over by themselves. Holes on separate anions were mostly tried only with parallel spins, so their net spin is undecided.", "known_error": "Against 60 measured levels of pairs, most of them in Si and none a deep one in an oxide, this method's HSE06 missed by 0.09 eV on average and by at most 0.42, so close levels or spins may be in the wrong order, and 14 of the 60 came out metastable or at or beyond a band's edge. Against 18 measured binding energies HSE06 missed by 0.21 eV on average and by at most 0.74, nearly always binding too strongly. Other functionals' values weren't checked against measurements. Levels in wide-gap oxides and nitrides are probably less sure, since they move with the share of exact exchange. The large cell moved about 95% of r²SCAN's levels and bindings by 0.09 eV or less, though it tends to move a layered host's further. Searching 61 defects again, with three times the random moves, found a lower state in HSE06 for 5 of them, by 0.2 to 0.5 eV, and at 7 of 183 stable charges.", "definitions": "The two parts are nearest neighbours of their kinds of site, and an interstitial lies beside its partner or on an atom beside it. A binding energy is the separate parts' energy less the pair's, so it's positive where they attract. At a fixed charge the parts share it in the cheapest way that their counted states allow, which may leave a hole (h⁺) or an electron (e⁻) to the crystal. At a given Fermi level each has its own stable charge, and electrons come and go at that level. A neutral defect is the lowest of its neutral state and its charged ones with their carriers given to the crystal, at the band's edge or self-trapped. Each charge has the lowest sites, shape and spin that were found for it, so a level may join states on unlike sites. Levels are thermodynamic. Stable charges, structures and unlabelled values are HSE06's. A level at or just beyond an edge is of a localised state, and may lie inside the real gap, above all where HSE06's is too narrow. Another functional's values are for the same charges, from its own valence band, and may lie outside its own gap. They're left out where no such state was obtained in it, or its lowest isn't counted. A state isn't counted if a carrier has over 30% of its weight spread on the far half of the atoms, so shallow, hydrogen-like levels are missing, and such a donor or acceptor shows as charged across the gap. Nor is one in which the host breaks down at an extreme charge, by joining its anions with more holes than the parts bring or by further atoms leaving their sites, though most that have a milder charge's shape do count, as do most pairs with v_O at +2. Such states weren't searched in full. A state's energy is its cell's less the perfect cell's, with its electrons exchanged at the valence band's top and no reservoir for its atoms. Its nearest atoms are in Å from its middle. An atom's moment is the spin in its share of the cell, which can be a neighbour's dangling bond's. A small v is a vacancy.", "notes_with_values_in_HSE06_unless_they_name_another_method": [], "band_gap_eV": {"HSE06": 1.45, "r2SCAN": 1.1}, "binding_energies": {"at_fixed_charge": [{"reaction": "Cl_Se(+1) + v_Se(0) → Cl_Se–v_Se(+1)", "binding_eV": {"HSE06": 0.14, "r2SCAN": 0.14, "r2SCAN_in_the_large_cell": 0.16}}, {"reaction": "Cl_Se(+1) + v_Se(-1) → Cl_Se–v_Se(0)", "binding_eV": {"HSE06": 0.68, "r2SCAN": 0.65, "r2SCAN_in_the_large_cell": 0.61}}, {"reaction": "Cl_Se(0) + v_Se(-1) → Cl_Se–v_Se(-1)", "binding_eV": {"HSE06": 0.72}}], "by_fermi_level_in_HSE06": [{"fermi_level": "the valence band's top", "reaction": "Cl_Se(+1) + v_Se(0) → Cl_Se–v_Se(+1)", "binding_eV": {"HSE06": 0.14}}, {"fermi_level": "mid-gap", "reaction": "Cl_Se(+1) + v_Se(0) + e⁻ → Cl_Se–v_Se(0)", "binding_eV": {"HSE06": 0.25}}, {"fermi_level": "the conduction band's bottom", "reaction": "Cl_Se(0) + v_Se(-1) → Cl_Se–v_Se(-1)", "binding_eV": {"HSE06": 0.72}}], "between_neutral_defects_in_HSE06": {"binding_eV": {"HSE06": 0.77}, "with_their_carriers_in_the_crystal": []}, "further_apart_in_r2SCAN": {"charge": 1, "about": "Some pairings beyond nearest neighbours, on the nearest pair's kinds of site, each relaxed once at its spin, with no search. A negative energy means that it's bound more strongly.", "pairings": [{"sites_apart_Å": 4.68, "energy_above_the_nearest_pair_eV": {"r2SCAN": 0.23}}, {"sites_apart_Å": 4.68, "energy_above_the_nearest_pair_eV": {"r2SCAN": 0.24}}, {"sites_apart_Å": 4.93, "energy_above_the_nearest_pair_eV": {"r2SCAN": 0.13}}, {"sites_apart_Å": 4.93, "energy_above_the_nearest_pair_eV": {"r2SCAN": 0.14}}]}}, "stable_charges_in_HSE06": [1, 0, -1], "charge_transition_levels": [{"transition": "(+1/0)", "above_valence_band_eV": {"HSE06": 0.61, "r2SCAN": 0.46, "r2SCAN_in_the_large_cell": 0.5}, "below_conduction_band_in_HSE06_eV": 0.83}, {"transition": "(0/-1)", "above_valence_band_eV": {"HSE06": 1.21, "r2SCAN": 0.99, "r2SCAN_in_the_large_cell": 0.98}, "below_conduction_band_in_HSE06_eV": 0.24}], "parts_alone": {"Cl_Se": {"stable_charges_in_HSE06": [1, 0], "charge_transition_levels": [{"transition": "(+1/0)", "above_valence_band_eV": {"HSE06": 1.25}, "below_conduction_band_in_HSE06_eV": 0.2}], "levels_at_or_just_beyond_an_edge_in_HSE06": [{"transition": "(0/-1)", "above_valence_band_eV": {"HSE06": 1.5}, "below_conduction_band_in_HSE06_eV": -0.05}]}, "v_Se": {"stable_charges_in_HSE06": [0, -1], "charge_transition_levels": [{"transition": "(0/-1)", "above_valence_band_eV": {"HSE06": 1.15, "r2SCAN": 0.97, "r2SCAN_in_the_large_cell": 0.95}, "below_conduction_band_in_HSE06_eV": 0.3}]}}, "states": [{"method": "HSE06", "charge": 1, "stable_for_fermi_levels_eV": [0.0, 0.61], "net_spin_μB": 0, "structure": "One Cl lies on a 3-fold site of Se, with 3 W at 2.41 Å. A 3-fold site of Se is empty, 3.37 Å from the Cl.", "energy_eV": {"HSE06": 9863.915}, "of_which_Kumagai_Oba_correction_eV": -0.024, "nearest_atoms": ["Cl 0.00 0.00 -1.68", "W -1.52 -0.88 -0.04", "W 0.00 1.76 -0.04", "W 1.52 -0.88 -0.04", "Se -3.17 -0.01 1.65", "Se -1.59 -2.74 1.65", "Se 1.58 2.75 1.65", "Se -1.58 2.76 1.65", "Se 3.17 -0.01 1.65", "Se 1.60 -2.75 1.65", "Se 3.25 -0.02 -1.65", "Se 1.61 2.83 -1.65", "Se -1.64 -2.80 -1.65", "Se -3.25 -0.02 -1.65", "Se 1.65 -2.81 -1.65", "Se -1.60 2.83 -1.65"], "next_state_found": {"method": "HSE06", "higher_by_eV": {"HSE06": 0.11}, "net_spin_μB": 0, "structure": "One Cl lies on a 3-fold site of Se, with 3 W at 2.45 Å. A 3-fold site of Se is empty, 3.78 Å from the Cl."}}, {"method": "HSE06", "charge": 0, "stable_for_fermi_levels_eV": [0.61, 1.21], "net_spin_μB": 1, "structure": "One Cl lies on a 3-fold site of Se, with 3 W at 2.41 Å. A 3-fold site of Se is empty, 3.36 Å from the Cl. Its largest moments, in μB, are 0.59 on W, 0.15 on W and 0.12 on W.", "energy_eV": {"HSE06": 9864.528}, "of_which_Kumagai_Oba_correction_eV": 0, "nearest_atoms": ["Cl 0.02 -0.01 1.68", "W -0.09 1.74 0.03", "W -1.56 -0.78 0.03", "W 1.58 -0.91 0.07", "Se -1.60 -2.70 -1.63", "Se 1.54 2.74 -1.64", "Se -3.20 0.03 -1.67", "Se -1.62 2.76 -1.67", "Se 3.18 -0.02 -1.65", "Se 1.61 -2.74 -1.64", "Se -1.65 -2.77 1.63", "Se 1.58 2.82 1.63", "Se 1.64 -2.84 1.67", "Se 3.28 0.00 1.67", "Se -1.63 2.84 1.66", "Se -3.28 0.00 1.66"], "next_state_found": {"method": "HSE06", "higher_by_eV": {"HSE06": 0.2}, "net_spin_μB": 1, "structure": "One Cl lies on a 3-fold site of Se, with 3 W at 2.45 to 2.48 Å. A 3-fold site of Se is empty, 3.17 Å from the Cl. Its largest moments, in μB, are 0.50 on W, 0.49 on W and -0.10 on W."}}, {"method": "HSE06", "charge": -1, "stable_for_fermi_levels_eV": [1.21, 1.45], "net_spin_μB": 0, "structure": "One Cl lies on a 3-fold site of Se, with 3 W at 2.41 to 2.42 Å. A 3-fold site of Se is empty, 3.37 Å from the Cl.", "energy_eV": {"HSE06": 9865.737}, "of_which_Kumagai_Oba_correction_eV": 0.302, "nearest_atoms": ["Cl 0.02 -0.01 1.69", "W -0.19 1.71 0.00", "W 1.60 -0.89 0.09", "W -1.59 -0.69 0.02", "Se -1.59 -2.66 -1.61", "Se 1.53 2.71 -1.62", "Se 1.61 -2.72 -1.64", "Se -1.65 -2.73 1.60", "Se 1.56 2.79 1.59", "Se 3.18 -0.02 -1.66", "Se -1.66 2.77 -1.69", "Se -3.23 0.06 -1.69", "Se 1.65 -2.83 1.67", "Se 3.30 0.00 1.68", "Se -1.66 2.85 1.66", "Se -3.31 0.02 1.67"], "next_state_found": {"method": "HSE06", "higher_by_eV": {"HSE06": 0.24}, "net_spin_μB": 0, "structure": "One Cl lies on a 3-fold site of Se, with 3 W at 2.50 to 2.53 Å and 3 Se at 3.13 to 3.19 Å. A 3-fold site of Se is empty, 3.12 Å from the Cl."}}, {"method": "HSE06", "charge": -2, "stable_for_fermi_levels_eV": null, "net_spin_μB": 1, "structure": "One Cl lies 0.38 Å from a 3-fold site of Se, with 3 W at 2.46 to 3.00 Å and 2 Se at 2.98 to 3.11 Å. A 3-fold site of Se is empty, 2.97 Å from the Cl. Its largest moments, in μB, are 0.69 on W and 0.11 on Cl.", "energy_eV": {"HSE06": 9867.918}, "of_which_Kumagai_Oba_correction_eV": 0.815}, {"method": "HSE06", "charge": -3, "stable_for_fermi_levels_eV": null, "net_spin_μB": 0, "structure": "One Cl lies 0.71 Å from a 3-fold site of Se, with 2 W at 2.45 to 2.55 Å and 2 Se at 2.90 to 3.04 Å. A 3-fold site of Se is empty, 2.71 Å from the Cl.", "energy_eV": {"HSE06": 9869.872}, "of_which_Kumagai_Oba_correction_eV": 1.687}], "search": {"charges_tried": [-3, -2, -1, 0, 1, 2, 3], "r2SCAN_relaxations_in_the_small_cell": 293, "r2SCAN_relaxations_in_the_main_cell": 29, "HSE06_relaxations": 11}, "host_crystal": {"lattice": "measured (Schutte et al., Journal of Solid State Chemistry, 1987, doi:10.1016/0022-4596(87)90057-0), with the atoms relaxed in r²SCAN", "primitive_cell_Å": ["3.2820 0.0000 0.0000", "-1.6410 2.8423 0.0000", "0.0000 0.0000 12.9600"], "atoms_Å": ["W 0.0000 1.8949 3.2400", "W 1.6410 0.9474 9.7200", "Se 0.0000 1.8949 8.0526", "Se 1.6410 0.9474 4.9074", "Se 1.6410 0.9474 1.5726", "Se 0.0000 1.8949 11.3874"], "static_permittivity_in_r2SCAN_xx_yy_zz": [14.7, 14.7, 6.8], "supercells": {"small": {"atoms": 72, "nearest_image_Å": 11.4}, "main": {"atoms": 120, "nearest_image_Å": 13.1, "matrix": [[0, -4, 0], [1, 0, 1], [-5, -3, 0]], "k_point": [0.23, 0.27, 0.25]}, "large": {"atoms": 240, "nearest_image_Å": 18.3}}}, "run_times": ["search of many r²SCAN relaxations, four at a time, in the small cell, 12 runs (71 to 72 atoms): 1,399 to 3,552 s each on 16 vCPUs (AMD EPYC).", "r²SCAN relaxation, in the main cell, 36 runs: 88 to 542 s each on 8 vCPUs (AMD EPYC).", "HSE06 band edges, in the primitive cell (6 atoms): 15 s on 32 vCPUs (AMD EPYC).", "r²SCAN band edges, in the primitive cell, 2 runs (6 atoms): 6 to 10 s each on 32 vCPUs (AMD EPYC).", "HSE06 relaxation, in the main cell, 12 runs: 8 to 32 s each on one H100.", "r²SCAN relaxation, in the large cell, 4 runs: 6 to 14 s each on one H100."]}